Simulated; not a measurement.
{"formula": "Ba2LaTaO6", "space_group": "Fm-3m", "property": "spin–orbit splittings at the band edges", "method": {"name": "r²SCAN with spin–orbit coupling", "program": "dft", "known_error": "In our tests on 11 semiconductors with no atom heavier than tellurium, r²SCAN's split-off energies were typically 5% under the measured ones (in Carrier and Wei, arXiv:cond-mat/0403409), while its gaps are usually too narrow, and its spin splittings have had only one test against measurement (Sakano et al., arXiv:1205.3005)."}, "notes": ["The bands, and so the gap, were made self-consistent with spin–orbit coupling, with no atom moved.", "The crystal has an inversion, which with time reversal keeps every level twofold, so no band's spins are split.", "The remaining notes are on the crystal's structure and ground state.", "In a wide-gap oxide of Ti, V, Nb, Ta, Mo or W, the gap in r²SCAN is typically 0 to 15% below the measured edge of absorption, by our tests."], "structure": {"cell": {"a": 8.697}, "sites": [["Ba", "8c", 0.25, 0.25, 0.25], ["La", "4a", 0, 0, 0], ["Ta", "4b", 0.5, 0.5, 0.5], ["O", "24e", 0.2711, 0, 0]], "relaxed_in": "r²SCAN", "starting_structure": "a calculated one from the Open Quantum Materials Database"}, "values": {"r²SCAN_gap_without_the_coupling_eV": 4.06, "r²SCAN_gap_with_the_coupling_eV": 3.98, "valence_top_at": "Γ", "conduction_bottom_at": "Γ", "valence_spin_splitting_meV": 0, "valence_spin_splitting_coefficient_α_eV_Å": 0, "conduction_split_off_energy_eV": 0.22, "conduction_spin_splitting_meV": 0, "conduction_spin_splitting_coefficient_α_eV_Å": 0}, "ground_state": {"method": "r²SCAN", "program": "dft", "energy_above_hull_meV_per_atom": 24, "magnetic_order": "none"}, "notes_on_the_results": {"notes": ["Without the coupling, the valence edge at Γ is a threefold level. With it, the second pair of levels there lies under 1 meV lower than the first, and the third 17 meV lower. The closest fit to one threefold level has a split-off energy of 17 meV. That doesn't count as a value, since without the coupling another level lies only 228 meV beyond it, and may be among those pairs.", "Without the coupling, the conduction edge at Γ is a threefold level. With it, the edge there is fourfold, counting spins, and a twofold level lies 224 meV higher, which is the split-off energy.", "The remaining notes are on the crystal's structure and ground state.", "The crystal lies 24 meV per atom above another structure of this formula, one from the Materials Project in space group C2/m."]}, "run_times": {"this_property": ["r²SCAN+SOC single point with band energies (10 atoms, 4×4×4 k-mesh, with a search for the band edges over many further k-points): 8 s on 16 vCPUs (AMD EPYC)."]}}